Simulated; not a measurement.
{"material": "Bi₂Se₃ on PbI₂", "family": "stacked monolayers of unlike semiconductors", "design": {"first": "PbI2", "second": "Bi2Se3"}, "what": "The band offsets of one monolayer on another. The barrier for an electron is the second sheet's conduction edge less the first's, and for a hole the first's valence edge less the second's. Where a sheet's two faces are of different elements, the one named last faces the other sheet. A polar sheet's free structure may be given either way up. No sheet's stability was tested. Structures are Cartesian, in Å.", "method": "The programs are VASP 6.6.1 (our patched build r9) and our DFT code, both without spin polarisation. Each free sheet is relaxed in r²SCAN+rVV10 in VASP, within its structure type, after a rough relaxation in PBEsol. Its band edges against the vacuum are from HSE06 in VASP, plus a shift by spin–orbit coupling. Its r²SCAN edges, which are given for comparison, are also VASP's, without the coupling. For PbI₂, the spin–orbit shift is the difference between HSE06's bands with and without the coupling, in our DFT code. That sheet's bands are then interpolated onto a finer k-mesh, with the help of r²SCAN's bands with the coupling, also from our DFT code. For Bi₂Se₃, the spin–orbit shift is the difference between HSE06's bands with and without the coupling, in our DFT code. That sheet's bands are then interpolated onto a finer k-mesh, with the help of r²SCAN's bands with the coupling, also from our DFT code. A slightly strained common cell gives the spacing, the binding and the dipole that joining makes, which is added to the offsets. The stack is relaxed in r²SCAN+rVV10 in VASP, with no dipole correction, and then in our DFT code, with a dipole correction, to forces of 0.03 eV/Å. Its binding and dipole are from single points in r²SCAN+rVV10 in our DFT code, with a dipole correction and without spin–orbit coupling. The common cell stands for a twisted or incommensurate stack, on which the spacing and binding depend. The sheets' mixing of states and screening of each other are left out, as are excitons, and an alloy is one ordered cell. The check against measurements used only VASP, with spin–orbit shifts from r²SCAN, so the steps in our DFT code are untested against measurement.", "check_against_measurements": {"summary": "No barrier for electrons was scored against a measurement in this family. Five between dichalcogenides of Mo, W or Pt were missed by 0.07 eV on average (Baranowski 2017, Li 2021, Catanzaro 2023, Zhao 2024, Zhang 2025). The one that was found for another sheet, from MoS₂ into BN, is converted from two measurements for holes that disagree (Xing 2020, Huberich 2026), and the calculation is 1.3 eV under their mean. The barrier for holes failed its check, mostly through doubtful measurements that it missed by up to 2.8 eV, as from WSe₂ into SnS₂ (Zribi 2019). It was 0.4 to 0.5 eV too small into BN from three dichalcogenides (Ulstrup 2019, Sushko 2020, Magorrian 2022), and 0.4 too large from MoSe₂ into PbI₂ (Xiao 2020). From WS₂ into GaS it is 0.97 eV, against 0.58 for stoichiometric GaS and 0.92 for a sulphur-poor film (Lu 2021). The least change below is a guess from those misses. No binding energy was checked.", "properties": {"barrier for electrons": {"bar": "unchecked", "least_change_taken_as_resolved": "0.6 eV"}}, "failed": {"barrier for holes": "an error in a change of 1.12 eV, against a bar of 0.35 and 1.07 for predicting no change, mostly through three doubtful measurements among nine"}}, "caution": "Some of these results are doubtful; see the notes after them.", "first": {"name": "PbI2", "formula": "PbI2", "structure_type": "octahedra, like CdI₂", "edges_against_the_facing_vacuum_eV": {"r2SCAN": {"valence": -6.648, "conduction": -3.652}, "HSE06": {"valence": -6.923, "conduction": -3.611}, "HSE06_with_spin_orbit_shift": {"valence": -6.747, "conduction": -4.297}}, "edges_in_this_cell's_zone": ["0.29 Å⁻¹ from Γ", "Γ"], "gap_eV": 2.45, "least_direct_gap_eV": 2.702, "vacuum_rise_from_far_to_facing_side_eV": 0.0, "before_relaxing": {"symbols": ["I", "Pb", "I"], "cell": [[4.4902, 0.0, 0.0], [-2.2451, 3.888627, 0.0], [0.0, 0.0, 17.543427]], "positions": [[0.0, 2.592418, 7.0], [0.0, 0.0, 8.771713], [2.2451, 1.296209, 10.543427]]}, "relaxed": {"symbols": ["I", "Pb", "I"], "cell": [[4.564774, 0.0, 0.0], [-2.282387, 3.95321, 0.0], [0.0, 0.0, 17.767776]], "positions": [[-0.0, 2.635473, 7.0], [-0.0, 0.0, 8.883888], [2.282387, 1.317737, 10.767776]]}}, "second": {"name": "Bi2Se3", "formula": "Bi2Se3", "structure_type": "five planes, like Bi₂Te₃", "edges_against_the_facing_vacuum_eV": {"r2SCAN": {"valence": -6.202, "conduction": -4.97}, "HSE06": {"valence": -6.421, "conduction": -4.964}, "HSE06_with_spin_orbit_shift": {"valence": -6.317, "conduction": -5.525}}, "edges_in_this_cell's_zone": ["0.41 Å⁻¹ from Γ", "Γ"], "gap_eV": 0.792, "least_direct_gap_eV": 1.094, "vacuum_rise_from_far_to_facing_side_eV": -0.0, "before_relaxing": {"symbols": ["Se", "Bi", "Se", "Bi", "Se"], "cell": [[4.23, 0.0, 0.0], [-2.115, 3.663287, 0.0], [0.0, 0.0, 19.64]], "positions": [[0.0, 0.0, 7.0], [0.0, 2.442192, 8.41], [2.115, 1.221096, 9.82], [0.0, 0.0, 11.23], [0.0, 2.442192, 12.64]]}, "relaxed": {"symbols": ["Se", "Bi", "Se", "Bi", "Se"], "cell": [[4.131116, 0.0, 0.0], [-2.065558, 3.577652, 0.0], [0.0, 0.0, 21.00581]], "positions": [[0.0, 0.0, 7.0], [0.0, 2.385101, 8.558279], [2.065558, 1.192551, 10.502905], [-0.0, 0.0, 12.447531], [0.0, 2.385101, 14.00581]]}}, "alignment": "type I, with both carriers lowest in Bi₂Se₃", "barriers_from_first_into_second_eV": {"electron": -1.141, "hole": -0.516}, "stack": {"principal_strains": [[0.0132, 0.0132], [-0.0127, -0.0127]], "spacing_A": 3.499, "rigid_binding_meV_per_A2": 10.5, "rise_of_second_sheet_by_the_dipole_eV": 0.087, "before_relaxing": {"symbols": ["I", "Pb", "I", "I", "Pb", "I", "I", "Pb", "I", "I", "Pb", "I", "I", "Pb", "I", "I", "Pb", "I", "I", "Pb", "I", "Se", "Bi", "Se", "Bi", "Se", "Se", "Bi", "Se", "Bi", "Se", "Se", "Bi", "Se", "Bi", "Se", "Se", "Bi", "Se", "Bi", "Se", "Se", "Bi", "Se", "Bi", "Se", "Se", "Bi", "Se", "Bi", "Se", "Se", "Bi", "Se", "Bi", "Se", "Se", "Bi", "Se", "Bi", "Se", "Se", "Bi", "Se", "Bi", "Se"], "cell": [[12.236324, 0.0, 0.0], [-6.118163, 10.596967, 0.0], [0.0, 0.0, 28.247586]], "positions": [[5.244139, 1.009235, 7.0], [7.866208, 1.513852, 8.883888], [6.118161, 3.532322, 10.767776], [4.370115, 5.550792, 7.0], [6.992184, 6.05541, 8.883888], [5.244138, 8.073879, 10.767776], [0.874023, 2.523087, 7.0], [3.496092, 3.027705, 8.883888], [1.748045, 5.046175, 10.767776], [3.496092, 10.092349, 7.0], [0.0, 0.0, 8.883888], [10.488277, 2.01847, 10.767776], [-0.0, 7.064645, 7.0], [2.622069, 7.569262, 8.883888], [0.874022, 9.587732, 10.767776], [8.740231, 4.03694, 7.0], [-0.874023, 4.541557, 8.883888], [-2.62207, 6.560027, 10.767776], [-4.370116, 8.578497, 7.0], [-1.748047, 9.083114, 8.883888], [2.622069, 0.504617, 10.767776], [-3.768775, 7.234645, 21.247586], [-1.729388, 6.057204, 19.689307], [8.467549, 4.879763, 17.744681], [-3.768775, 7.234645, 15.800055], [-1.729388, 6.057204, 14.241776], [0.309999, 7.234645, 21.247586], [2.349386, 6.057204, 19.689307], [0.31, 4.879763, 17.744681], [0.309999, 7.234645, 15.800055], [2.349386, 6.057204, 14.241776], [4.388774, 7.234645, 21.247586], [6.428161, 6.057204, 19.689307], [4.388774, 4.879763, 17.744681], [4.388774, 7.234645, 15.800055], [6.428161, 6.057204, 14.241776], [-1.729388, 3.702322, 21.247586], [0.31, 2.524882, 19.689307], [10.506936, 1.347441, 17.744681], [-1.729388, 3.702322, 15.800055], [0.31, 2.524882, 14.241776], [2.349387, 3.702322, 21.247586], [4.388774, 2.524882, 19.689307], [2.349387, 1.347441, 17.744681], [2.349387, 3.702322, 15.800055], [4.388774, 2.524882, 14.241776], [6.428161, 3.702322, 21.247586], [8.467549, 2.524882, 19.689307], [6.428162, 1.347441, 17.744681], [6.428161, 3.702322, 15.800055], [8.467549, 2.524882, 14.241776], [0.31, 0.17, 21.247586], [-3.768776, 9.589526, 19.689307], [6.428161, 8.412085, 17.744681], [0.31, 0.17, 15.800055], [-3.768776, 9.589526, 14.241776], [4.388775, 0.17, 21.247586], [0.309999, 9.589526, 19.689307], [-1.729388, 8.412085, 17.744681], [4.388775, 0.17, 15.800055], [0.309999, 9.589526, 14.241776], [8.467549, 0.17, 21.247586], [4.388773, 9.589526, 19.689307], [2.349387, 8.412085, 17.744681], [8.467549, 0.17, 15.800055], [4.388773, 9.589526, 14.241776]]}, "relaxed": {"symbols": ["I", "Pb", "I", "I", "Pb", "I", "I", "Pb", "I", "I", "Pb", "I", "I", "Pb", "I", "I", "Pb", "I", "I", "Pb", "I", "Se", "Bi", "Se", "Bi", "Se", "Se", "Bi", "Se", "Bi", "Se", "Se", "Bi", "Se", "Bi", "Se", "Se", "Bi", "Se", "Bi", "Se", "Se", "Bi", "Se", "Bi", "Se", "Se", "Bi", "Se", "Bi", "Se", "Se", "Bi", "Se", "Bi", "Se", "Se", "Bi", "Se", "Bi", "Se", "Se", "Bi", "Se", "Bi", "Se"], "cell": [[12.236324, 0.0, 0.0], [-6.118163, 10.596967, 0.0], [0.0, 0.0, 28.354327]], "positions": [[5.24149, 1.009084, 7.039657], [7.864376, 1.517642, 8.892464], [6.119751, 3.536264, 10.754002], [4.340047, 5.519543, 7.002183], [6.952903, 6.041914, 8.863289], [5.219718, 8.006102, 10.765377], [0.833282, 2.491497, 7.095999], [3.488995, 3.016728, 8.896295], [1.70332, 5.002448, 10.73059], [3.51553, 10.07715, 7.077873], [-0.018637, -0.014013, 8.97367], [10.451924, 2.005239, 10.80084], [-0.03899, 7.038111, 7.060267], [2.613985, 7.529111, 8.869966], [0.891833, 9.562445, 10.678046], [8.725034, 4.024666, 7.025963], [-0.919141, 4.521124, 8.915248], [-2.701987, 6.58624, 10.712817], [-4.410187, 8.60709, 7.060177], [-1.776009, 9.090003, 8.878665], [2.640713, 0.536012, 10.77346], [-3.760726, 7.241634, 21.330138], [-1.722172, 6.057896, 19.751566], [8.478107, 4.867673, 17.782383], [-3.759161, 7.226633, 15.830769], [-1.689122, 6.054874, 14.269559], [0.317875, 7.239001, 21.330236], [2.362078, 6.061748, 19.749183], [0.317261, 4.872256, 17.793798], [0.326578, 7.239218, 15.877129], [2.368491, 6.091448, 14.262039], [4.403317, 7.23376, 21.330391], [6.439518, 6.062666, 19.737757], [4.398947, 4.89404, 17.779697], [4.409145, 7.252224, 15.822626], [6.443315, 6.062714, 14.219101], [-1.728219, 3.707055, 21.338389], [0.318192, 2.528531, 19.760071], [10.522312, 1.345245, 17.79173], [-1.712294, 3.697587, 15.822087], [0.333419, 2.533972, 14.217848], [2.358183, 3.711025, 21.335996], [4.395553, 2.5346, 19.744144], [2.343318, 1.364372, 17.791092], [2.362438, 3.709373, 15.816843], [4.386812, 2.51946, 14.227492], [6.437738, 3.70992, 21.32473], [8.477437, 2.528609, 19.746964], [6.427296, 1.3577, 17.787264], [6.432189, 3.708531, 15.801762], [8.469307, 2.53201, 14.22755], [0.322628, 0.17584, 21.346761], [-3.761537, 9.598938, 19.755553], [6.451838, 8.426677, 17.787114], [0.317842, 0.177599, 15.811882], [-3.761248, 9.566855, 14.245473], [4.402955, 0.183878, 21.333079], [0.320216, 9.598056, 19.753644], [-1.726501, 8.417849, 17.796457], [4.381821, 0.175466, 15.847637], [0.299528, 9.59187, 14.293789], [8.480471, 0.171748, 21.335568], [4.404485, 9.596575, 19.756497], [2.374893, 8.425329, 17.795017], [8.474258, 0.187372, 15.839857], [4.381766, 9.614779, 14.233276]]}}, "notes_on_the_results": {"warnings": ["One barrier is too near zero for this method to settle the type of alignment."]}, "run_times": ["HSE06 bands of a free sheet in our DFT code, on 12×12 k-points, 2 runs (3 to 5 atoms): 28 to 80 s each on 16 vCPUs (Intel Xeon).", "HSE06 bands of a free sheet with spin–orbit coupling in our DFT code, on 12×12 k-points, 2 runs (3 to 5 atoms): 552 to 960 s each on 16 vCPUs (Intel Xeon).", "r²SCAN bands of a free sheet with spin–orbit coupling in our DFT code, on 24×24 k-points, 2 runs (3 to 5 atoms): 36 to 79 s each on 16 vCPUs (Intel Xeon).", "relaxation in r²SCAN+rVV10, in our DFT code (66 atoms): 206 s on 16 vCPUs (Intel Xeon).", "single point in r²SCAN+rVV10, in our DFT code, 2 runs (45 to 66 atoms): 23 to 27 s each on 16 vCPUs (AMD EPYC).", "single point in r²SCAN+rVV10, in our DFT code (21 atoms): 25 s on 8 vCPUs (AMD EPYC)."]}